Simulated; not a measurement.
{"what": "Modifying a surface, as before an etch: added HF, on a rearranged form of bare β-Si₃N₄(0001)", "coverage": "2 HF molecules in the cell, which is 1.3 per nm², or 2/3 for each (1×1) cell of the unreconstructed face", "series": "The coverage changes, through 1, 2, 4, 7, 9 and 14 in the cell.", "method": "Plane-wave PAW DFT in our DFT code, with a smooth cutoff centred on 570 eV, a Γ-centred 2×2 mesh, a dipole correction, and Gaussian smearing of 0.02 eV, extrapolated to zero. Slabs and gases were relaxed in r²SCAN+rVV10. RPBE, rev-vdW-DF2 and HSE06 are single points on the r²SCAN+rVV10 structures and lattice, and of those only rev-vdW-DF2 has dispersion. The cell keeps the untreated lattice, so a modified layer can be strained. Energies have no zero-point, thermal or spin–orbit terms, and none is a barrier. Each slab's energy had a search for lower electronic states, spin-polarised ones included (a lighter one in HSE06). Each gas is the lowest of a few shapes, in each functional's own lowest spin, which needn't be the measured ground state.", "starting_surface": "H₁₈N₆₀Si₄₅, over 149.9 Å². The slab was cut from the bulk crystal, with five atomic planes. Its lowest layers are held at the bulk's places, and their cut bonds are capped with H. Its top was annealed with the learned potential PET-MAD-S 1.6, and r²SCAN+rVV10 then chose among several forms. This is the cleaved face, whose threefold Si and twofold N atoms have states in the gap. The crystal's own narrow channels run straight through the slab, to its held back. All that, and any count in its name, describes the surface as it was first made. A further search with nothing added, on learned potentials and then in DFT, found a rearranged form, which is the start here. Its energy against the first, in eV a cell, is -1.51 in r²SCAN+rVV10, -1.93 in RPBE and -1.71 in rev-vdW-DF2. Back bonds broken: 3 Si–N. New ones: 9 Si–N. Pairs of tetrahedra that share an edge, which may be unusually reactive: 9, against 0 at first. Atoms other than H, N, O, S and halogens that lie over 1.2 Å from the first places that they best match: 3 Si (up to 2.2 Å). A real surface needn't have this form.", "search": "Basin hopping with short anneals, on the learned potentials PET-MAD-XS and PET-MAD-S (1.6), which have no spin, tried 4,529 structures, with the added atoms on the surface, in its bonds and beneath it. The lowest from a search that began on the surface as it was first made was a start and a candidate too. The lowest structures with other added elements were also tried here, first on a learned potential. The surface's own atoms could move, but none was added or lost. A structure didn't count if a molecule had come off (but for a hydride that hydrogen bonds hold), if two like added atoms had bonded, if one lay among the held atoms, or if it stood over 6 Å above the starting top. DFT calculated 13 of them and relaxed 2, with PET-MAD-S choosing the optimiser's steps. The lowest in this cell needn't be the real surface's form, nor one that it can reach.", "known_errors": "This surface's values haven't been checked against measurements. On elemental metals, r²SCAN+rVV10 overbound 14 measured adatoms by a mean 12% of their bonds (0.41 eV), and RPBE erred by 5%. Against nine measured enthalpies of reactions among main-group gases, the bare electronic energies were off by a mean 2% (0.16 eV) in r²SCAN+rVV10, 8% in RPBE, 5% in rev-vdW-DF2 and 2% in HSE06. Against four of tungsten's fluorides, which also lack spin–orbit coupling, r²SCAN+rVV10 overbound by a mean 7% (0.9 eV). Removal energies haven't been checked against measurements, and aren't etch rates. They can jump by several eV between coverages, with how well the hole heals. Of about 1,600 whose remaining atoms another calculation also reached, a fifth were over 10% lower with the rest in its lowest known form. RPBE's removal energies can be far below the others'. In one test each on Si, TiN and HfO₂, relaxing the slabs in RPBE at its own volume raised them by 1, 5 and 19% (up to 0.65 eV), which closed under a fifth of that difference. A second search, twice as hard and from another seed, ended over 0.05 eV a cell above or below the first in 3 of 78 plain overlayers, and in 33 of 76 rebuilt layers. Those 33 differed by a median 3% of the mean reaction energy (0.04 eV), and four by over 10%. On the same structures and one k-point, VASP differed from our DFT code by a mean 0.7% in both 173 reaction energies (0.01 eV) and 100 removal energies (0.03 eV).", "lowest_structure_in_r²SCAN+rVV10": "The added atoms lie on the surface, and break none of its back bonds. Still whole: 0 of the 2 HF.", "reaction_energies_eV (negative is downhill)": [{"reaction": "HF(g) → HF(surface, split or whole)", "mean_from_the_starting_surface": {"r²SCAN+rVV10": -4.34, "RPBE": -3.64, "rev-vdW-DF2": -3.99, "HSE06": -4.14}, "methods_on_its_sign": "they agree", "mean_from_1_to_2_in_the_cell": {"r²SCAN+rVV10": -4.35, "RPBE": -3.65, "rev-vdW-DF2": -4.01, "HSE06": -4.16}}], "the_modified_layer": {"about": "All in r²SCAN+rVV10, as means over each group. For the surface's own atoms, two numbers are the values before and after the modification. Bonds are judged by distance. A back bond joins two of the starting surface's atoms, other than H and terminal groups, and counts as broken once it's 25% longer or another atom has gone into it. ICOHP (more negative for a stronger covalent bond, and not a bond energy) and the bond order ICOBI come from our DFT code's own, still provisional projection, and compare only between bonds of the same elements. Bader's charges are left out where their basins are in doubt. Löwdin's depend on the projection, and show only trends.", "added_atoms": [{"atoms": "2 F, bonded to 1 Si", "height_over_those_Å": 1.21, "Bader_charge_e": -0.87, "Löwdin_charge_e": -0.47, "F–Si": {"length_Å": 1.584, "ICOHP_eV": -8.98, "ICOBI": 0.67}}, {"atoms": "2 H, bonded to 1 N", "height_over_those_Å": 0.8, "Bader_charge_e": 0.41, "Löwdin_charge_e": 0.35, "H–N": {"length_Å": 1.015, "ICOHP_eV": -8.6, "ICOBI": 0.85}}], "lowest_and_highest_added_atom_over_the_starting_top_Å": [0.79, 0.81], "mean_distance_to_the_nearest_like_added_atom_Å": {"F": 7.59, "H": 7.59}, "the_surface's_atoms": [{"atoms": "2 N, bonded to 1 H of the added atoms", "rise_Å": 0.0, "Bader_charge_e": [-2.25, -1.97], "change_of_Löwdin_charge_e": 0.02, "back_bonds_an_atom": {"before": 2.0, "kept": 2.0}, "kept_back_bonds": {"to": "Si", "length_Å": [1.653, 1.747], "ICOHP_eV": [-10.5, -8.39], "ICOBI": [1.222, 0.864]}}, {"atoms": "2 Si, bonded to 1 F of the added atoms", "rise_Å": 0.22, "Bader_charge_e": [3.05, 3.24], "change_of_Löwdin_charge_e": 0.18, "back_bonds_an_atom": {"before": 3.0, "kept": 3.0}, "kept_back_bonds": {"to": "N", "length_Å": [1.696, 1.759], "ICOHP_eV": [-9.23, -7.94], "ICOBI": [1.03, 0.788]}}], "broken_back_bonds_in_the_cell": 0}, "levels_eV": {"about": "The edges are the highest filled and lowest empty levels on the mesh, from the vacuum over the top face. The whole slab's are often states of its untreated back, so the upper half's take only levels with a third or more of their weight above about the starting slab's middle, and can jump by 1 eV or more as a level crosses that share. They are a thin slab's, which may be surface states, and aren't the bulk's ionisation energy or electron affinity.", "edges": {"r²SCAN+rVV10": {"before": {"whole_slab": [-6.38, -3.11], "upper_half": [-6.38, -3.11]}, "after": {"whole_slab": [-6.05, -2.79], "upper_half": [-6.05, -2.79]}}, "HSE06": {"before": {"whole_slab": [-6.97, -2.82], "upper_half": [-6.97, -2.82]}, "after": {"whole_slab": [-6.66, -2.52], "upper_half": [-6.66, -2.52]}}}, "rise_of_the_vacuum_level_over_the_held_atoms'_potential": {"r²SCAN+rVV10": -0.39, "RPBE": -0.38, "rev-vdW-DF2": -0.38, "HSE06": -0.38}}, "other_structures": {"others_that_r²SCAN+rVV10_relaxed_to_within_0.01_to_0.2_eV_a_cell": 0, "some_with_other_sites_or_bonds (which needn't be the next lowest)": [{"r²SCAN+rVV10_energy_above_this_one_eV_a_cell": 0.9, "added_atoms": "2 F bonded to 1 Si; 2 H bonded to 1 N. Broken bonds of the surface's own: 1."}]}, "structure": {"about": "Relaxed in r²SCAN+rVV10, in Cartesian Å, and without its 60 deepest atoms.", "cell": [[13.158, 0.0, 0.0], [-6.579, 11.395, 0.0], [0.0, 0.0, 27.0]], "added": ["H 2.71 3.71 10.30", "H 2.70 11.30 10.30", "F 0.46 4.80 10.28", "F 7.04 1.02 10.28"], "others": ["N 9.46 0.50 9.49", "N -3.74 8.07 9.49", "N 2.88 4.30 9.49", "Si 1.40 5.19 9.07", "Si 7.99 1.39 9.07", "N -0.66 9.30 9.03", "N 5.93 5.51 9.02", "N -0.64 1.70 9.02", "N 1.75 6.86 8.96", "N 8.34 3.06 8.96", "N -4.82 10.68 8.96", "Si -2.17 8.20 8.88", "Si 11.05 0.61 8.85", "Si 4.47 4.42 8.84", "Si -4.90 8.98 8.83", "N 5.52 10.65 8.73", "N 5.52 3.07 8.70", "N -1.07 6.87 8.70", "Si 0.41 7.99 8.60", "Si 7.03 4.20 8.60", "Si 0.44 0.40 8.59", "N 4.41 7.80 7.80", "N -2.18 4.00 7.79", "N 4.41 0.20 7.79", "Si 5.32 9.31 7.64", "Si -1.26 5.52 7.64", "Si 5.33 1.71 7.63", "N 6.99 8.71 7.62", "N 0.40 4.92 7.61", "N 6.99 1.13 7.61", "Si 2.68 7.44 7.58", "Si 9.27 3.63 7.58", "Si -1.20 10.13 7.57", "Si -3.87 11.26 7.56", "Si -1.21 2.55 7.56", "Si 5.37 6.34 7.55", "N 1.62 8.80 7.52", "N 1.63 1.21 7.51", "N 8.20 5.00 7.51", "N 10.74 1.32 7.33", "N 4.15 5.12 7.32", "N -2.41 8.91 7.32", "N 4.74 10.05 6.15", "N 4.72 2.45 6.14", "N -1.86 6.24 6.14", "Si 1.44 9.77 6.12", "Si 8.03 5.97 6.12", "Si 1.45 2.18 6.11", "N 6.33 6.29 6.10", "N -0.25 2.47 6.10", "N -0.25 10.08 6.10", "N -4.39 10.37 6.10", "N 2.20 6.57 6.10", "N 8.78 2.76 6.09", "N 2.23 11.30 6.09", "Si 1.22 5.12 6.09", "N 8.81 7.51 6.09", "N 2.22 3.71 6.09", "Si 7.81 1.31 6.08", "Si -2.66 7.80 6.07", "Si 10.48 0.21 6.07", "Si 3.90 4.01 6.07", "Si 7.81 8.91 6.07"]}, "beyond_DFT": {"method": "The RPA is exact exchange and the random-phase approximation's correlation on PBEsol's orbitals, in our DFT code, as single points without spin on the r²SCAN+rVV10 structures, and rSE adds renormalised single excitations. The slabs have one shifted k-point, or 2×2 where that needed a large correction, and 10 Å or more of vacuum, and the response a cutoff of 200 eV, with our DFT code's own corrections for the mesh and that cutoff. A 2×2 mesh moved three such energies by at most 2%, and six with large corrections by 1 to 22% (about 0.02 eV at most). 400 eV moved three on Si(100) by about 1%. These values haven't been checked against measurements.", "k_mesh": "1×1", "reaction": "HF(g) → HF(surface, split or whole)", "mean_from_the_starting_surface_eV": {"RPA": -4.14, "RPA+rSE": -4.15}}, "run_times": ["r²SCAN+rVV10 relaxation of the starting surface in our DFT code, with other functionals' single points, 2 runs (123 atoms): 472 to 1,099 s each on 16 vCPUs (AMD EPYC, Intel Xeon).", "r²SCAN+rVV10 relaxations of a gas in our DFT code, with other functionals' single points (2 atoms): 1,851 s on 8 vCPUs (AMD EPYC).", "relaxations with the treatment undone, on the learned potential PET-MAD-S (1.6): 55 s on 16 vCPUs (AMD EPYC 9755).", "HSE06 single points in our DFT code, from r²SCAN+rVV10's states, 2 runs (123 to 127 atoms): 32 to 37 s each on one H100.", "basin hopping on the learned potentials PET-MAD-XS and PET-MAD-S (1.6), 3 runs (127 atoms): 1,054 to 1,880 s each on 16 vCPUs (AMD EPYC, Intel Xeon).", "r²SCAN+rVV10 relaxations of a coverage's candidates in our DFT code, with other functionals' single points (127 atoms): 1,903 s on 16 vCPUs (AMD EPYC).", "relaxations with a learned potential, and not DFT (127 atoms): 1 s on one shared H100.", "a look for atoms to remove, on the learned potential PET-MAD-S (1.6): 1 s on 16 vCPUs (AMD EPYC).", "the RPA on PBEsol's orbitals, in our DFT code, 2 runs (123 to 127 atoms): 64 to 65 s each on one H100.", "the RPA on PBEsol's orbitals, in our DFT code (2 atoms): 10 s on one H200."]}